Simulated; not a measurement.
{"step": "Co(Cp)* → Co(cyclo[CCHCHCHCH])* + H*", "covered_by": "Si*, 16 in the cell, or 13.7 a nm²", "abbreviations": {"Cp": "cyclopentadienyl, C5H5"}, "face": "CoSi(100)", "about": "Part of a network of reactions for the thermal atomic layer deposition of CoSi on itself. The slab was cut from the crystal at rev-vdW-DF2's lattice (a = 4.419 Å), and is 7.5 Å thick, with its lowest 50% of atoms held and Co and Si outermost. In rev-vdW-DF2 it had the lowest surface energy, by only 1 to 3%, of 29 endings of 6 low-index faces that aren't polar, each in its smallest cell, at chemical potentials midway between those of the film's equilibria with its two neighbouring solids. In rev-vdW-DF2's tests of this slab with Cl, CO and an adatom, a finer k-mesh than the energies' moved an energy of adsorption by up to 0.008 eV (0.5%), a wider cell (where the site was the same) by 0.005 eV (0.3%), and more held layers by 0.01 eV (0.7%), where the percentages are of those energies' mean size. The clean slab has no moment in rev-vdW-DF2, but r²SCAN+rVV10 has a magnetic state that is 20 meV an atom lower, which isn't used.", "method": "Plane-wave PAW DFT in our DFT code. rev-vdW-DF2 made the structures and vibrations, from starts that learned potentials proposed, and r²SCAN+rVV10, optB88-vdW and RPBE are single points on those structures. optB88-vdW is close kin to rev-vdW-DF2, so their agreement shows little. RPBE has no dispersion, so it binds large fragments too weakly, to the slab and to each other. A star marks what is adsorbed. Energies are electronic, with no zero-point energy unless they say so. PET-MAD ran with D3 dispersion. The slab is Co48Si48, with its lowest 48 atoms held, in a cell of 1.17 nm² by 27.5 Å, with a dipole correction. Its k-mesh is 2×2 shifted for structures and 3×3 for energies, which are extrapolated from a Gaussian smearing of 0.2 eV. Each energy had a search for lower electronic states. rev-vdW-DF2's also tested for a magnet, and the other methods have spin only where it found one. In a bond or a structure the slab's atoms are marked (s) and the layer's (l), and z is from the slab's highest atom under the layer alone. Atoms count as bonded within 1.22 times the sum of their covalent radii plus 0.1 Å, and hollows of different stacking aren't told apart. Wavenumbers are with the slab held still, so by the reduced mass the stretch of a bond to one of its atoms is too low, by up to about half where that atom is much the lighter. The layer is held still too, so the stretch of a heavy atom's bond to one of its light atoms can be several times too low. The layer serves as the surface. Its atoms stay near their places in the lowest arrangement found in which all touch the slab, and none of the slab's moves by over about 1.8 Å. Each energy is taken against that layer alone. Whatever the equation names is added to the whole layer. Whether such a layer would form, or last at a process's temperature, isn't tested here. Each reactant and product is at its lowest found, in a cell of its own with the whole layer.", "the_layer_alone_in_rev-vdW-DF2": {"copies_by_their_bonds": {"Si to 1 Co and 1 Si": 6, "Si to 2 Co and 1 Si": 3, "Si to 1 Co": 2, "Si to 2 Co and 2 Si": 2, "Si to 1 Si": 2, "Si to 2 Co and 3 Si": 1}, "contacts_of_bonding_length_between_copies": {"Si–Si": 22}}, "search": "The learned potential PET-MAD began 18 scans and 40 guesses with the bonds half made, and refined the lowest. DFT tried 3 of its lowest paths, and a lower one may exist. Moves between sites are taken to be faster than the step.", "known_errors": ["Against 15 barriers of small molecules on Ru, Rh, Ir and NiAl, derived from measurements (three are those of functionals that match molecular beams, one of them RPBE), the mean absolute error was 0.41 eV (46% of the mean size) in rev-vdW-DF2, 0.50 (55%) in r²SCAN+rVV10, 0.35 (39%) in optB88-vdW and 0.16 (18%) in RPBE. On average rev-vdW-DF2 put the 7 from the gas 0.56 eV (77%) too low, the 5 splittings on the surface 0.29 eV (31%) too low and the 3 recombinations 0.28 eV (22%) too high. In rev-vdW-DF2, 29 differences between them of over 0.2 eV (0.87 on average) were 58% off, and 86% had the right sign. So rev-vdW-DF2 missed our pass mark (0.2 eV and 25%, with differences under 50% off and 85% right in sign). RPBE met it. Trends between faces are barely tested. No measured case had a halogen, a precursor or a large ligand, or was on Mo or a silicide.", "In all 26 whole reactions that were checked against tabulated enthalpies (of metal halides, carbonyls and RuO₄), all four methods put the way from the gaseous precursor to the film too far uphill, by a mean 1.6 to 1.9 eV a molecule (47% to 57% of the mean size). Their spread doesn't show this error, and how it's shared among the steps is unknown.", "That check is of clean faces. Among spectators only two values were checked, water's binding among O on Ru and CO's barrier to burning among O on Rh (with 0.44 of a layer, against the measured 0.5), and the mean absolute error was 0.18 eV (20% of the mean size) in rev-vdW-DF2, 0.33 (37%) in r²SCAN+rVV10, 0.18 (21%) in optB88-vdW and 0.27 (30%) in RPBE. These are too few for a pass.", "A lower arrangement may exist. A fragment that is no step's reactant has seldom had such a start.", "Of 161 random states and tops on covered faces, a search twice as long from another seed found one lower by over 0.1 eV for 29 (18%), by 1.12 eV at most, and only a higher one for 25. It found one for 1 of the 2 that had none.", "In 14 random cases with no spin in the narrower cells, VASP's r²SCAN+rVV10 gave the saddles' heights over their two ends within 0.008 eV of this program's on average (1.0% of their mean size), and 0.04 eV at worst."], "outcome": "The top is a saddle that was converged on DFT's forces, with a negative curvature along its mode. DFT relaxations from its two sides gave the structures before and after it. Those could stop at 0.05 eV/Å, so either may be a shelf and no true minimum.", "top_above_the_reactants_eV": {"covered": {"rev-vdW-DF2": 1.83, "r²SCAN+rVV10": 1.82, "optB88-vdW": 1.91, "RPBE": 2.03, "range": "0.21 eV, 11% of their mean size (0.09 eV without RPBE)"}, "clean": {"rev-vdW-DF2": 0.87, "r²SCAN+rVV10": 0.87, "optB88-vdW": 0.96, "RPBE": 1.04}}, "top_above_the_products_eV": {"covered": {"rev-vdW-DF2": 2.04, "r²SCAN+rVV10": 2.18, "optB88-vdW": 2.26, "RPBE": 2.06, "range": "0.22 eV, 10% of their mean size (0.22 eV without RPBE)"}, "clean": {"rev-vdW-DF2": 0.24, "r²SCAN+rVV10": 0.23, "optB88-vdW": 0.29, "RPBE": 0.28}}, "reaction_energy_eV": {"covered": {"rev-vdW-DF2": -0.22, "r²SCAN+rVV10": -0.36, "optB88-vdW": -0.34, "RPBE": -0.03, "range": "0.33 eV, 139% of their mean size (0.14 eV without RPBE)", "signs": "too near zero to tell"}, "clean": {"rev-vdW-DF2": 0.63, "r²SCAN+rVV10": 0.63, "optB88-vdW": 0.67, "RPBE": 0.76}}, "rise_of_the_top_from_the_clean_face_eV": {"rev-vdW-DF2": 1.06, "r²SCAN+rVV10": 1.2, "optB88-vdW": 1.22, "RPBE": 0.9, "range": "0.32 eV, 29% of their mean size (0.16 eV without RPBE)", "signs": "agree"}, "rates": {"about": "By transition-state theory, at kT/h over the highest in free energy of the top and the two sides, with no tunnelling, diffusion or count of equivalent paths. Where two fragments meet, a constant is per site, and is to be multiplied by both coverages. The adsorbate's atoms vibrate harmonically on a rigid slab, with imaginary modes and those under 50 cm⁻¹ raised to that, which understates the entropy of what is loosely bound. They leave out the layer's own vibrations and the entropy of its arrangements.", "°C": [200, 300, 400], "forward": {"rev-vdW-DF2_zero_point_change_to_the_top_eV": -0.19, "rev-vdW-DF2_prefactor_over_the_top_at_300_°C_per_s": "1.3e+12", "log10_rate_constant_per_s": {"rev-vdW-DF2": [-5.4, -2.3, -0.1], "r²SCAN+rVV10": [-5.3, -2.2, -0.1], "optB88-vdW": [-6.3, -3.0, -0.7], "RPBE": [-7.5, -4.1, -1.6], "range": [2.2, 1.9, 1.5], "range_without_RPBE": [1.0, 0.8, 0.6]}}, "backward": {"rev-vdW-DF2_zero_point_change_to_the_top_eV": -0.09, "rev-vdW-DF2_prefactor_over_the_top_at_300_°C_per_s": "9.3e+12", "log10_rate_constant_per_s": {"rev-vdW-DF2": [-7.9, -4.2, -1.6], "r²SCAN+rVV10": [-9.3, -5.4, -2.6], "optB88-vdW": [-10.1, -6.1, -3.2], "RPBE": [-8.0, -4.3, -1.7], "range": [2.2, 1.9, 1.6], "range_without_RPBE": [2.2, 1.9, 1.6]}}}, "in_rev-vdW-DF2": {"apart": {"Co(Cp)*": "Co to 4 Si", "Co(cyclo[CCHCHCHCH])*": "Co to 3 Si; C to 1 Si", "H*": "H to 1 Si"}, "along_the_path": {"before": {"eV_against_the_top_on_the_structures_mesh": -1.8, "parting_C4–H5_Å": 1.09, "bonded": "Co to 4 Si"}, "top": {"eV_against_the_top_on_the_structures_mesh": 0.0, "parting_C4–H5_Å": 1.49, "bonded": "Co to 4 Si; C to 1 Si; H to 1 Si"}, "after": {"eV_against_the_top_on_the_structures_mesh": -1.11, "parting_C4–H5_Å": 3.39, "bonded": "Co to 4 Si; C to 1 Si; H to 1 Si"}}, "at_the_top": {"bonds_to_the_slab_Å": {"Co1–Si(l)": [2.26, 2.29, 2.35, 2.38], "C4–Si(l)": [2.03], "H5–Si(l)": [1.72]}, "own_bonds_Å": {"Co1–C2": 2.09, "Co1–C4": 2.07, "C2–C4": 1.47, "Co1–C6": 2.07, "C4–C6": 1.47, "Co1–C8": 2.12, "C6–C8": 1.43, "Co1–C10": 2.14, "C2–C10": 1.42, "C8–C10": 1.43}, "bader_charge_e": -0.98, "bader_charges_e": {"Co1": -0.12, "C2": -0.11, "C4": -0.56, "C6": -0.12, "C8": -0.1, "C10": -0.09}, "work_function_eV": {"the_layer_alone": 4.54, "with_it": 3.96}, "wavenumbers_cm-1": "1132i 106 123 160 190 218 225 342 351 429 555 628 792 794 807 816 843 878 885 948 1024 1040 1075 1133 1156 1254 1323 1378 1382 3089 3098 3131 3143", "structure_Å": "Co1 0.00 0.00 3.04; C2 1.26 1.29 4.10; H3 2.32 1.44 3.94; C4 0.20 2.03 3.41; H5 0.44 3.49 3.18; C6 -1.04 1.52 4.00; H7 -2.05 1.84 3.72; C8 -0.73 0.52 4.97; H9 -1.46 -0.04 5.56; C10 0.69 0.39 5.03; H11 1.24 -0.28 5.69; Si(l) 1.69 0.05 1.37; Si(l) 0.52 -2.07 2.24; Si(l) -0.01 1.70 1.41; Si(l) -1.80 -0.39 1.74; Si(l) 0.37 4.59 1.86"}}, "doubts": ["Some of these results are doubtful; see the notes after them."], "notes_on_the_results": {"doubts": ["Co(Cp)* moves an atom of the slab or the layer by 1.3 Å, so it doesn't simply lie on the face as that was cut.", "Co(cyclo[CCHCHCHCH])* moves an atom of the slab or the layer by 0.89 Å, so it doesn't simply lie on the face as that was cut.", "The top moves an atom of the slab or the layer by 1.28 Å, so it doesn't simply lie on the face as that was cut."]}, "run_times": ["a search for a fragment's layers with the learned potential PET-MAD (120 atoms): 4,148 s on 16 vCPUs (AMD EPYC).", "anneals by molecular dynamics, and relaxations with a learned potential, and not DFT (112 atoms): 157 s on one shared H100.", "relaxations with a learned potential, and not DFT (112 atoms): 2 s on one shared H100.", "rev-vdW-DF2 relaxation of a slab in our DFT code, 5 runs (112 atoms): 84 to 156 s each on 16 vCPUs (AMD EPYC).", "rev-vdW-DF2 single point on a slab in our DFT code, with a search for lower electronic states, 4 runs (112 to 123 atoms): 28 to 774 s each on 16 vCPUs (AMD EPYC, Intel Xeon).", "a search for a fragment's poses with the learned potential PET-MAD (123 atoms): 1,100 s on 16 vCPUs (AMD EPYC).", "a search for a step's saddles with the learned potential PET-MAD (123 atoms): 2,364 s on 16 vCPUs (AMD EPYC).", "rev-vdW-DF2 search for a saddle and its ends in our DFT code, with the learned potential PET-MAD choosing the steps (123 atoms): 1,336 s on 16 vCPUs (Intel Xeon).", "r²SCAN+rVV10 single point on a slab in our DFT code, with a search for lower electronic states, 2 runs (112 to 123 atoms): 271 to 688 s each on 16 vCPUs (Intel Xeon).", "optB88-vdW single point on a slab in our DFT code, with a search for lower electronic states, 2 runs (112 to 123 atoms): 52 to 88 s each on 16 vCPUs (AMD EPYC).", "RPBE single point on a slab in our DFT code, with a search for lower electronic states, 2 runs (112 to 123 atoms): 93 to 97 s each on 16 vCPUs (AMD EPYC, Intel Xeon).", "rev-vdW-DF2 force constants of an adsorbate by finite differences in our DFT code, 2 runs (123 atoms): 841 to 854 s each on 16 vCPUs (Intel Xeon)."]}